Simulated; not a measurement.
{"material": "amorphous Lu₂Ti₂O₇ on GaN", "family": "amorphous insulators on GaN and silicon carbide", "design": {"channel": "GaN", "host": "Lu", "guest": "Ti", "share": 0.5, "nitrogen": 0}, "what": "one cell of amorphous Lu₂Ti₂O₇", "formula": "Lu18Ti18O63", "method": "Quenched from the melt with the learned potential PET-MAD, which also gave the vibrations, and relaxed with its cell in r²SCAN (our DFT code). The gap with vibrations is from one snapshot, so its difference from the gap at rest is noisy. A gap is at Γ. It passes over one filled level for every 20 anions, and up to as many empty ones that are spread over fewer than ten atoms. The optical permittivity is from r²SCAN in VASP.", "check_against_measurements": {"summary": "Barriers for holes were compared with 18 photoemission values from three groups, mostly of simple oxides on GaN. A change of insulator within one group's values was 0.63 eV off, against 1.03 eV for predicting no change, but among the metal oxides alone it was hardly better than predicting no change. Barriers for electrons failed the same check (1.6 eV off, no better than no change), and oxynitrides, the interface's own dipole and the other properties are unchecked.", "properties": {"barrier for holes": {"bar": "missed, with an error in a change of 0.63 eV, where 0.5 was allowed and predicting no change gives 1.03", "least_change_taken_as_resolved": "0.65 eV"}}, "failed": {"barrier for electrons": "an error in a change of 1.63 eV, against a bar of 0.50 and 1.60 for predicting no change"}}, "known_limit": "Against 12 measured cases on GaN and SiC, ten of this method's conduction edges were within about 0.8 eV, as often high as low. MgO's was about 3 eV too low, and that of an oxide of Al and Ti 1.5 eV too high. So a change in the barrier for electrons between insulators was no better than predicting none.", "caveats": ["By our own rule, a cell is partly crystallised if its cations' strongest Bragg peak is over half a perfect crystal's. Glassy ones have 0.15 to 0.4 of it, and some lie between.", "The hybrid's gaps of these glasses can miss those of real films by about 2 eV either way. Silica's is 9.9 eV against a measured 8.9 (Afanas'ev and Stesmans, 2000), and MgO's barriers on GaN are 2.3 eV for holes and 0.1 for electrons, against a measured 1.2 and 2.8 (Supardan and colleagues, 2019)."], "quench_ps": 14.1, "partly_crystallised": false, "density_g_cm3": 6.698, "optical_permittivity_zz": 4.347, "gap_ev": {"r2scan": 3.501, "hse06": 4.788, "dielectric_dependent_pbe0": 5.36, "dielectric_dependent_pbe0_with_vibrations": 4.987}, "cations": {"Lu": {"anions_around": 7.056, "median_bond_angstrom": 2.282}, "Ti": {"anions_around": 5.333, "median_bond_angstrom": 1.92}}, "largest_force_left_ev_angstrom": 0.051, "structure_from_learned_potential": {"lattice_angstrom": [[10.707, 0.0, 0.0], [0.0, 10.707, 0.0], [0.0, 0.0, 10.707]], "sites_fractional": [["O", 0.0597, 0.4378, 0.9184], ["Ti", 0.2088, 0.3609, 0.9934], ["O", 0.8357, 0.2074, 0.51], ["O", 0.8112, 0.3876, 0.8379], ["Ti", 0.6985, 0.0808, 0.895], ["Ti", 0.4118, 0.7104, 0.3142], ["O", 0.6732, 0.3616, 0.5586], ["Ti", 0.1144, 0.7395, 0.5371], ["O", 0.2037, 0.7995, 0.6753], ["O", 0.1924, 0.3501, 0.1584], ["Lu", 0.8005, 0.1441, 0.1502], ["O", 0.6808, 0.1717, 0.7347], ["O", 0.339, 0.9576, 0.4614], ["O", 0.8821, 0.7808, 0.1609], ["O", 0.957, 0.0522, 0.2223], ["Lu", 0.9288, 0.4488, 0.2239], ["Lu", 0.1652, 0.5661, 0.7793], ["Lu", 0.8251, 0.8285, 0.9704], ["O", 0.4442, 0.3448, 0.1153], ["Lu", 0.2666, 0.1421, 0.7856], ["O", 0.6104, 0.9518, 0.5778], ["O", 0.2242, 0.0863, 0.2456], ["Ti", 0.5033, 0.6873, 0.8591], ["Lu", 0.6116, 0.551, 0.4718], ["O", 0.4543, 0.4742, 0.5785], ["O", 0.2816, 0.7049, 0.4419], ["O", 0.5779, 0.518, 0.8727], ["O", 0.0759, 0.8803, 0.4033], ["O", 0.023, 0.6573, 0.3944], ["Ti", 0.5347, 0.0925, 0.654], ["Ti", 0.4885, 0.201, 0.0203], ["O", 0.4305, 0.2443, 0.6778], ["Lu", 0.1077, 0.0386, 0.088], ["O", 0.558, 0.5899, 0.2752], ["O", 0.9148, 0.4309, 0.6101], ["O", 0.7544, 0.6208, 0.5841], ["O", 0.075, 0.6012, 0.181], ["O", 0.1021, 0.1245, 0.4809], ["O", 0.7624, 0.5219, 0.0893], ["Ti", 0.6883, 0.2376, 0.4206], ["Ti", 0.801, 0.3077, 0.6648], ["Lu", 0.0833, 0.3134, 0.5611], ["Lu", 0.9163, 0.0292, 0.4275], ["O", 0.399, 0.7754, 0.9567], ["O", 0.1313, 0.8432, 0.1436], ["O", 0.8935, 0.9767, 0.6229], ["Ti", 0.6369, 0.918, 0.4035], ["O", 0.7655, 0.9427, 0.8142], ["Lu", 0.2518, 0.6849, 0.0721], ["Ti", 0.9573, 0.296, 0.9205], ["O", 0.7158, 0.0723, 0.3446], ["O", 0.2891, 0.5062, 0.9447], ["O", 0.7828, 0.847, 0.427], ["O", 0.5242, 0.0633, 0.9054], ["O", 0.3536, 0.266, 0.918], ["O", 0.1362, 0.72, 0.9037], ["O", 0.9592, 0.728, 0.6105], ["Ti", 0.7466, 0.5318, 0.9133], ["Lu", 0.7099, 0.6972, 0.2093], ["O", 0.2458, 0.9824, 0.932], ["O", 0.6546, 0.241, 0.0244], ["O", 0.571, 0.7754, 0.7376], ["Lu", 0.4118, 0.4234, 0.7817], ["O", 0.1302, 0.5621, 0.5746], ["O", 0.5301, 0.3491, 0.362], ["O", 0.5299, 0.7467, 0.4607], ["O", 0.3733, 0.6249, 0.7548], ["Lu", 0.3387, 0.2503, 0.2538], ["Ti", 0.9469, 0.0454, 0.7656], ["O", 0.0274, 0.4032, 0.3866], ["O", 0.3972, 0.0057, 0.7003], ["O", 0.4538, 0.1006, 0.1477], ["O", 0.2153, 0.3587, 0.7192], ["O", 0.7551, 0.3067, 0.2738], ["Ti", 0.1537, 0.8781, 0.8384], ["O", 0.1124, 0.0243, 0.7285], ["Lu", 0.6074, 0.4164, 0.1832], ["O", 0.921, 0.3029, 0.0852], ["Ti", 0.0272, 0.7596, 0.2431], ["O", 0.8191, 0.6656, 0.8494], ["O", 0.801, 0.5555, 0.3571], ["O", 0.5926, 0.8547, 0.2509], ["O", 0.3667, 0.8147, 0.1946], ["O", 0.711, 0.9875, 0.05], ["Ti", 0.9044, 0.5762, 0.5116], ["Lu", 0.5062, 0.907, 0.0719], ["Ti", 0.1991, 0.0089, 0.3968], ["Lu", 0.7634, 0.8128, 0.6504], ["O", 0.9977, 0.9289, 0.9078], ["Lu", 0.1874, 0.5252, 0.367], ["O", 0.6379, 0.7397, 0.0153], ["O", 0.5343, 0.1604, 0.4896], ["O", 0.2829, 0.3314, 0.4369], ["O", 0.9574, 0.2221, 0.7254], ["O", 0.8662, 0.135, 0.9254], ["Lu", 0.4045, 0.8189, 0.6061], ["O", 0.3261, 0.5815, 0.2368], ["Ti", 0.4369, 0.3219, 0.5156], ["O", 0.1149, 0.2055, 0.9456]]}, "structure_after_r2scan": {"lattice_angstrom": [[11.069, 0.007, -0.042], [0.007, 10.628, -0.069], [-0.042, -0.069, 10.577]], "sites_fractional": [["O", 0.0696, 0.4386, 0.9073], ["Ti", 0.2113, 0.3575, 0.9823], ["O", 0.8487, 0.2155, 0.5073], ["O", 0.8203, 0.3917, 0.8369], ["Ti", 0.7095, 0.0899, 0.8993], ["Ti", 0.4045, 0.6947, 0.3191], ["O", 0.6856, 0.3668, 0.5626], ["Ti", 0.1104, 0.7192, 0.5276], ["O", 0.1913, 0.7864, 0.671], ["O", 0.2067, 0.3485, 0.1486], ["Lu", 0.8145, 0.1621, 0.1467], ["O", 0.6997, 0.1759, 0.731], ["O", 0.3222, 0.9568, 0.4688], ["O", 0.8868, 0.7702, 0.177], ["O", 0.9596, 0.0529, 0.2154], ["Lu", 0.9208, 0.4672, 0.232], ["Lu", 0.169, 0.564, 0.7707], ["Lu", 0.8165, 0.8316, 0.9899], ["O", 0.4579, 0.3436, 0.1124], ["Lu", 0.2552, 0.1375, 0.778], ["O", 0.5966, 0.9465, 0.5886], ["O", 0.2248, 0.0796, 0.2394], ["Ti", 0.4892, 0.6754, 0.8471], ["Lu", 0.6027, 0.5475, 0.4776], ["O", 0.4584, 0.4548, 0.5794], ["O", 0.2551, 0.7007, 0.4228], ["O", 0.5726, 0.516, 0.873], ["O", 0.0676, 0.8734, 0.4001], ["O", 0.0064, 0.6405, 0.3916], ["Ti", 0.5298, 0.082, 0.6835], ["Ti", 0.497, 0.2071, 0.0115], ["O", 0.4352, 0.2307, 0.6697], ["Lu", 0.105, 0.0343, 0.0828], ["O", 0.5637, 0.6049, 0.2771], ["O", 0.9161, 0.4398, 0.607], ["O", 0.7373, 0.6309, 0.5931], ["O", 0.0895, 0.597, 0.1822], ["O", 0.0984, 0.1206, 0.4766], ["O", 0.7627, 0.5207, 0.0801], ["Ti", 0.7036, 0.2543, 0.4183], ["Ti", 0.8045, 0.3024, 0.6689], ["Lu", 0.0707, 0.3159, 0.5559], ["Lu", 0.9181, 0.0287, 0.425], ["O", 0.4101, 0.7631, 0.9658], ["O", 0.1339, 0.8397, 0.1431], ["O", 0.8865, 0.9809, 0.6241], ["Ti", 0.6327, 0.9782, 0.4154], ["O", 0.7704, 0.945, 0.823], ["Lu", 0.2559, 0.6803, 0.0722], ["Ti", 0.9633, 0.3041, 0.9179], ["O", 0.736, 0.0932, 0.3332], ["O", 0.2939, 0.5023, 0.9344], ["O", 0.7656, 0.8696, 0.4317], ["O", 0.539, 0.08, 0.8732], ["O", 0.3542, 0.258, 0.9135], ["O", 0.1419, 0.7131, 0.9042], ["O", 0.9554, 0.7219, 0.6115], ["Ti", 0.7408, 0.5304, 0.9105], ["Lu", 0.7112, 0.7379, 0.2628], ["O", 0.2386, 0.9727, 0.9254], ["O", 0.6601, 0.2449, 0.0187], ["O", 0.5613, 0.778, 0.7458], ["Lu", 0.4064, 0.4115, 0.7734], ["O", 0.1385, 0.5462, 0.5653], ["O", 0.5497, 0.3553, 0.3643], ["O", 0.4927, 0.7137, 0.4768], ["O", 0.3677, 0.6219, 0.739], ["Lu", 0.3396, 0.2392, 0.237], ["Ti", 0.9456, 0.0453, 0.7682], ["O", 0.0356, 0.3838, 0.3674], ["O", 0.3901, 0.9991, 0.7075], ["O", 0.4542, 0.0981, 0.129], ["O", 0.2185, 0.3467, 0.7142], ["O", 0.7638, 0.3257, 0.2699], ["Ti", 0.1417, 0.8713, 0.836], ["O", 0.104, 0.0179, 0.726], ["Lu", 0.6121, 0.4331, 0.1807], ["O", 0.9316, 0.3203, 0.0841], ["Ti", 0.0349, 0.7557, 0.2459], ["O", 0.7982, 0.6758, 0.8579], ["O", 0.788, 0.5638, 0.3652], ["O", 0.5721, 0.8906, 0.2875], ["O", 0.3705, 0.805, 0.1994], ["O", 0.7115, 0.0044, 0.0547], ["Ti", 0.8834, 0.5858, 0.5232], ["Lu", 0.5084, 0.8986, 0.0882], ["Ti", 0.1908, 0.0033, 0.3922], ["Lu", 0.7521, 0.8225, 0.6555], ["O", 0.9947, 0.9244, 0.912], ["Lu", 0.1869, 0.5073, 0.3508], ["O", 0.6521, 0.765, 0.0704], ["O", 0.5624, 0.1505, 0.4822], ["O", 0.3035, 0.3159, 0.4219], ["O", 0.962, 0.2247, 0.7262], ["O", 0.8745, 0.1408, 0.9292], ["Lu", 0.3879, 0.8143, 0.6094], ["O", 0.3349, 0.5631, 0.2335], ["Ti", 0.4492, 0.3053, 0.5035], ["O", 0.117, 0.2031, 0.9408]]}, "run_times": ["r²SCAN and HSE06 on the channel's crystal in our DFT code (4 atoms): 11 s on 16 vCPUs (Intel Xeon).", "melt, quench and vibrations of the glass with PET-MAD, 6 runs (99 atoms): 844 to 4,492 s each on 4 vCPUs (AMD EPYC, Intel Xeon).", "r²SCAN relaxation of the glass in our DFT code, 6 runs (99 atoms): 146 to 550 s each on 16 vCPUs (AMD EPYC, Intel Xeon).", "levels of the glass in our DFT code, once with HSE06 and twice with dielectric-dependent PBE0, 6 runs (99 atoms): 419 to 1,345 s each on 16 vCPUs (AMD EPYC, Intel Xeon).", "melt and quench of the insulator on the channel with PET-MAD, 10 runs (287 atoms): 708 to 1,619 s each on 16 vCPUs (AMD EPYC, Intel Xeon).", "r²SCAN relaxation of the stack in our DFT code, 10 runs (377 atoms): 442 to 750 s each on 16 vCPUs (AMD EPYC, Intel Xeon)."]}